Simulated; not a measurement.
{"formula": "Rb", "space_group": "I4/mmm", "property": "plasma frequency and Fermi velocity", "method": {"name": "r²SCAN", "program": "The DFT code and BoltzTraP2 26.3.1", "known_error": "In our tests on 28 metals, its plasma frequencies missed the measured ones by 13% in the median and were mostly too high, most of all in the magnets Fe and FeSn, at 1.7 and 2.6 times the measured."}, "notes": ["BoltzTraP2 interpolated the bands from 550 irreducible k-points. The sums over the Fermi surface are at 300 K, without spin–orbit coupling. The plasma frequency is Drude's, unscreened. All electrons are taken to have one mean free path λ, which isn't calculated. Correlations that make electrons heavier are left out."], "values": {"plasma_frequency_eV": 3.82, "rms_fermi_velocity_1e5_m_per_s": 7.87, "resistivity_times_mean_free_path_1e-16_ohm_m2": 26.4}, "measured": ["Measured on Rb (Im-3m): plasma energy 3.65 eV (from optical plasma edge, core polarisation neglected)."], "structure": {"cell": {"a": 5.777, "c": 5.679}, "sites": [["Rb", "2a", 0, 0, 0]], "relaxed_in": "r²SCAN", "starting_structure": "a calculated one from the Materials Project"}, "ground_state": {"method": "r²SCAN", "program": "dft", "energy_above_hull_meV_per_atom": 0, "magnetic_order": "none"}, "notes_on_the_results": {"notes": ["On their own k-mesh, these sums have 0.85 states per eV and atom at the Fermi level."]}, "run_times": {"this_property": ["r²SCAN single point with band energies, 5 runs (1 atom, 8×8×8 k-mesh): from 7 s (bands at 84 k-points) to 13 s (bands at 320 k-points) on 4 vCPUs (AMD EPYC), summing to 45 s.", "BoltzTraP2, band interpolation and Boltzmann transport, 3 runs (1 atom, 1 band): from 5 s (84 irreducible k-points) to 6 s (196 irreducible k-points) on 4 vCPUs (Intel Xeon), summing to 16 s.", "Together these used 4.1 vCPU-minutes."]}}